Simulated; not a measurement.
{"formula": "Ba2UO2(PO4)2", "space_group": "P-1", "property": "surface energy and band edges", "of": {"face": "(1 1 1)", "termination": "2 O, with 4 O at 0.22 Å beneath it as cut"}, "method": {"name": "r²SCAN on a slab, with HSE06 for the band edges that are marked so", "program": "dft", "known_error": "In our tests on ten faces, ionisation energies were on average 0.4 eV off in HSE06 and 0.8 in r²SCAN, and up to 1.1 and 1.7 too low (MgO), and seven faces' affinities 0.3 and 0.4 eV off on average, and up to 0.9 and 1.2; the surface energy is untested."}, "notes": ["The band edges are the crystal's own, and leave out the face's states in the gap.", "The cut breaks 7.1 Ba–O (2.63 to 3.06 Å) and 2.8 U–O (2.32 Å) bonds per nm², for the two new faces together.", "The slab is bare and stoichiometric. A learned potential (PET-OMat) chose its cut and starting positions, from which r²SCAN relaxed it, with its middle held. A reconstruction may have been missed.", "The remaining notes are on the crystal's structure and ground state.", "Where empty 5f levels set the gap, that in r²SCAN can be far narrower than a hybrid functional's, and we haven't tested it against measurement.", "With spin–orbit coupling a gap in r²SCAN is usually too narrow, so it needn't be nearer the real one than the gap without."], "values": {"surface_energy_J_per_m2": 0.48, "ionisation_energy_eV": 7.17, "electron_affinity_eV": 4.64, "ionisation_energy_hse06_eV": 8.0, "electron_affinity_hse06_eV": 3.77, "gap_at_face_eV": 1.88, "filled_surface_states_above_valence_top_eV": 0.64, "tensile_surface_stress_averaged_over_directions_N_per_m": 0.4, "outer_atoms_move_out_from_slab_middle_A": {"O": {"least": -0.28, "greatest": 0.26}}}, "structure": {"cell": {"a": 6.755, "b": 8.674, "c": 9.163, "alpha": 105.51, "beta": 94.42, "gamma": 110.27}, "sites": [["Ba", "2i", 0.15, 0.0455, 0.2609], ["Ba", "2i", 0.1844, 0.5803, 0.8066], ["U", "2i", 0.4974, 0.7462, 0.2876], ["P", "2i", 0.2089, 0.821, 0.5298], ["P", "2i", 0.2258, 0.3086, 0.0364], ["O", "2i", 0.0019, 0.8086, 0.9617], ["O", "2i", 0.0572, 0.7212, 0.6154], ["O", "2i", 0.1426, 0.7391, 0.3517], ["O", "2i", 0.2071, 0.008, 0.5735], ["O", "2i", 0.2471, 0.5017, 0.1016], ["O", "2i", 0.2546, 0.2855, 0.8656], ["O", "2i", 0.3934, 0.2733, 0.1268], ["O", "2i", 0.4421, 0.834, 0.5619], ["O", "2i", 0.4133, 0.388, 0.6269], ["O", "2i", 0.4298, 0.8676, 0.1735]], "relaxed_in": "r²SCAN", "starting_structure": "a measured one from the Crystallography Open Database", "slab": {"atoms": 180, "thickness_A": 20.2, "surface_cell": {"a": 11.8, "b": 12.71, "gamma": 109.3}}}, "ground_state": {"method": "r²SCAN", "program": "dft", "energy_above_hull_meV_per_atom": 0, "magnetic_order": "none"}, "notes_on_the_results": {"notes": ["The band edges in HSE06 rest on its gap for the crystal, of 4.23 eV. Spin–orbit coupling, which is left out, may narrow this gap, as it does those of UO₃'s forms by 0.4 to 1.0 eV (Wei et al., 2025). Without it, HSE06's gaps for four of those are 0.3 to 1.3 eV wider than the measured ones. A uranyl group also absorbs light from about 2.5 eV (Skrodzki et al., 2018, Sci. Rep. 8, 11629), by an excitation within the group, which a band gap leaves out.", "The values leave out spin–orbit coupling, which takes the crystal's gap from 2.52 to 2.29 eV, and can move both band edges."]}, "run_times": {"this_property": ["The learned potential PET-OMat, first guess at the structure, which DFT may not use (30 atoms): 19 s on 4 vCPUs (AMD EPYC).", "The learned potential PET-OMat, screening and relaxations of candidate slabs, 3 runs (at most 128 atoms): from 4.7 min (1 face) to 22 min (15 faces) on 16 vCPUs (AMD EPYC), summing to 34 min.", "r²SCAN relaxation in a fixed cell, 7 runs (cell with vacuum): from 43 s (60 atoms, 6 k-points, 10 steps) to 3.0 min (180 atoms, 4 k-points, 7 steps) on 16 vCPUs (AMD EPYC), summing to 9.6 min.", "r²SCAN single point, 13 runs: from 9 s (30 atoms, 24 k-points) to 2.1 min (180 atoms, 4 k-points, cell with vacuum) on 16 vCPUs (AMD EPYC), summing to 7.7 min.", "r²SCAN single point with band energies, 4 runs: from 12 s (30 atoms, 36 k-points, bands at 1 k-point) to 4.2 min (180 atoms, 4 k-points, bands at 14 k-points, cell with vacuum) on 16 vCPUs (AMD EPYC), summing to 6.9 min.", "r²SCAN single point with band energies (30 atoms, 18 k-points, bands at 1 k-point): 24 s on 4 vCPUs (AMD EPYC).", "HSE06 single point with band energies (30 atoms, 36 k-points, bands at 1 k-point): 4.7 min on 32 vCPUs (AMD EPYC).", "HSE06 single point, 2 runs (60 atoms, 4 k-points, cell with vacuum): 29 to 53 min each on 16 vCPUs (AMD EPYC).", "HSE06 single point (120 atoms, 2 k-points, cell with vacuum): 63 min on 32 vCPUs (Intel Xeon).", "Together these used 74 vCPU-hours.", "These runs were for 4 cuts of its faces together."]}}